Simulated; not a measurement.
{"formula": "AgBiSe2", "space_group": "R-3m", "property": "surface energy and band edges", "of": {"face": "(1 0 -1 4)", "termination": "AgBiSe2, with AgBiSe2 at 2.92 Å beneath it as cut"}, "method": {"name": "r²SCAN on a slab, with HSE06 for the band edges that are marked so", "program": "dft", "known_error": "In our tests on ten faces, ionisation energies were on average 0.4 eV off in HSE06 and 0.8 in r²SCAN, and up to 1.1 and 1.7 too low (MgO), and seven faces' affinities 0.3 and 0.4 eV off on average, and up to 0.9 and 1.2; the surface energy is untested."}, "notes": ["The cut breaks 5.9 Ag–Se (2.88 Å) and 5.9 Bi–Se (2.96 Å) bonds per nm², for the two new faces together.", "The slab is bare and stoichiometric. A learned potential (PET-OMat) chose its cut and starting positions, from which r²SCAN relaxed it, with its middle held. A reconstruction may have been missed.", "The remaining notes are on the crystal's structure and ground state.", "A measured crystal that otherwise matches it is reported with a distortion to a lower symmetry, which the calculated one lacks.", "r²SCAN puts Cu's and Ag's filled d levels too high, so such a compound's gap is typically 0.6 to 1.1 eV too narrow, and can close.", "With spin–orbit coupling a gap in r²SCAN is usually too narrow, so it needn't be nearer the real one than the gap without."], "caution": "The crystal's structure or ground state is in some doubt; see the notes after the results.", "values": {"surface_energy_J_per_m2": 0.31, "ionisation_energy_eV": 4.53, "electron_affinity_eV": 4.03, "ionisation_energy_hse06_eV": 4.72, "electron_affinity_hse06_eV": 3.99, "gap_at_face_eV": 0.49, "tensile_surface_stress_averaged_over_directions_N_per_m": 0.5, "outer_atoms_move_out_from_slab_middle_A": {"Se": -0.04, "Bi": -0.05, "Ag": -0.11}}, "structure": {"cell": {"a": 4.172, "c": 19.783}, "sites": [["Ag", "3a", 0, 0, 0], ["Bi", "3b", 0, 0, 0.5], ["Se", "6c", 0, 0, 0.2538]], "relaxed_in": "r²SCAN", "starting_structure": "a calculated one from the Materials Project", "slab": {"atoms": 28, "thickness_A": 20.4, "surface_cell": {"a": 4.17, "b": 8.17, "gamma": 90.0}}}, "ground_state": {"method": "r²SCAN", "program": "dft", "energy_above_hull_meV_per_atom": 0, "magnetic_order": "none"}, "notes_on_the_results": {"notes": ["The values leave out spin–orbit coupling, which takes the crystal's gap from 0.49 to 0.22 eV, and can move both band edges.", "The remaining notes are on the crystal's structure and ground state.", "Learned potentials relaxed some other structures of this formula and put them higher, and DFT didn't calculate them, so one may still be lower."]}, "run_times": {"this_property": ["The learned potential PET-OMat, first guess at the structure, which DFT may not use (4 atoms): 9 s on 4 vCPUs (Intel Xeon).", "The learned potential PET-OMat, screening and relaxations of candidate slabs, 3 runs (at most 128 atoms): from 30 s (1 face) to 4.6 min (13 faces) on 16 vCPUs, summing to 6.0 min.", "r²SCAN relaxation in a fixed cell, 8 runs (cell with vacuum): from 16 s (20 atoms, 18 k-points, 6 steps) to 94 s (48 atoms, 12 k-points, 9 steps) on 16 vCPUs (AMD EPYC), summing to 6.5 min.", "r²SCAN single point, 9 runs: from 18 s (4 atoms, 336 k-points) to 53 s (32 atoms, 8 k-points, cell with vacuum) on 4 vCPUs (AMD EPYC), summing to 4.1 min.", "r²SCAN single point, 10 runs: from 15 s (32 atoms, 6 k-points, cell with vacuum) to 4.0 min (48 atoms, 56 k-points, cell with vacuum) on 16 vCPUs (AMD EPYC), summing to 8.8 min.", "r²SCAN single point with band energies, 4 runs (cell with vacuum): from 32 s (24 atoms, 28 k-points, bands at 26 k-points) to 86 s (48 atoms, 16 k-points, bands at 20 k-points) on 16 vCPUs (AMD EPYC), summing to 4.0 min.", "r²SCAN single point with band energies (4 atoms, 196 k-points, bands at 1 k-point): 6 s on 4 vCPUs (AMD EPYC).", "HSE06 single point with band energies (4 atoms, 196 k-points, bands at 7 k-points): 23 s on 16 vCPUs (AMD EPYC).", "HSE06 single point, 5 runs: from 22 s (4 atoms, 196 k-points) to 2.6 h (32 atoms, 8 k-points, cell with vacuum) on 16 vCPUs (AMD EPYC), summing to 4.5 h.", "Together these used 79 vCPU-hours.", "These runs were for 5 cuts of its faces together."]}}